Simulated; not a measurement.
{"subject": "Segregation of P in place of W to the (103)[010] symmetric tilt boundary of WSi2 (C11b)", "series": ["Guests in place of W at the (103)[010] symmetric tilt boundary of WSi2 (C11b), in which the guest changes", "P in place of W at the grain boundaries of WSi2 (C11b), in which the boundary changes"], "method": "Plane-wave PAW r²SCAN, at a cutoff of 330 eV, with no spin–orbit coupling, zero-point energy or entropy. The periodic cell has 210 sites and one guest for every 1.00 nm² of the boundary, 10.1 Å from its images. Its size is fixed, and its second boundary, whose atoms are held, is 14.2 Å away. The learned potential PET-MAD proposed forms at the boundary from 24 starts. r²SCAN relaxed 5 of those forms, mostly the likeliest to be lowest. The perfect crystal, in a cell of 81 sites, was searched likewise. Throughout, the perfect crystal included, the guest replaces one W atom. It may prefer another sort of site, which isn't compared here. A guest beside a vacancy wasn't tried, and a large one may lie lower there. Relaxations ran to 0.015 eV/Å, looser than the program's default, on 4 k-points with a Gaussian smearing of 0.25 eV. Each energy is a single point on 19 k-points, at a smearing of 0.15 eV, with a search for lower electronic states, extrapolated to no smearing. In those the program solves a few k-points and interpolates to the rest, which isn't its default, and the search's trials take a coarser mesh. The other cells' meshes are about as dense. The other methods are such single points on r²SCAN's lowest structures, scaled to their own volume of WSi2: PBEsol (330 eV, lengths × 0.9988) and RPBE (330 eV, lengths × 1.011). Neighbours are an element's atoms up to 1.25 times as far as its nearest. A segregation energy is a form's energy less that of the guest's lowest form in the perfect crystal, so a negative one means that the boundary binds it. The perfect crystal's lowest form was also relaxed in r²SCAN in a cell of 432 sites. That changes its lowest energy by -0.07 eV in r²SCAN, -0.03 eV in PBEsol and -0.03 eV in RPBE, and the segregation energies count from there. Whether the guest would dissolve or precipitate isn't tested.", "known_errors": "In our tests on 6 cases in conducting compounds, twice the area moved the lowest segregation energy by 0.03 eV on average (3% of the mean size, and at most 0.05 eV), and the change in the work of separation by 0.02 eV on average (2% of the mean size, and at most 0.03 eV). Harder searches on other potentials found a form over 0.05 eV lower, in the bulk or at the boundary, in 1 of 20 random cases, and on the faces in 1 of 20. The wider cells were of NiAl, RuAl and TiN, the searches were in those, ZrN and TaN, and neither had a silicide or an antisite. In MoSi2 and WSi2 a defect's energy can converge slowly with the cell's size. So a weak binding's sign may differ at a lower coverage. ", "lab_check": "Too few measurements could be compared to pass or fail our segregation energies in conducting compounds. Against the only one, a loosely measured free energy in NiAl, r²SCAN bound the guest too strongly, by 438% of the measured size.", "clean_boundary": {"method": "r²SCAN", "crystal": "C11b", "disorientation_deg": 78.16, "energy_J_m2": 0.89, "excess_volume_A": 0.03, "work_of_separation_J_m2": 4.23, "roomiest_hole_radius_A": 1.75, "roomiest_hole_radius_in_the_bulk_A": 1.74, "repeat_in_coincidence_cells": 1, "found_by": "A search of 1,704 trials on interatomic potentials, ranked by the learned PET-MAD, varied the grains' slide, the boundary's number of atoms and its repeat, at the crystal's composition. r²SCAN relaxed the lowest candidates, and this is the lowest of those that ended soundly, or the simplest that ties with it."}, "in_the_perfect_crystal": [{"form": "in place of W", "r²SCAN": {"site_without_the_guest": {"neighbours": "10 Si at a mean 2.61 Å and 4 W at a mean 3.21 Å", "Voronoi_volume_A3": 13.4}, "guest_off_that_site_A": 0.71, "guest_to_neighbours_A": {"Si": [2.26, 2.26, 2.3, 2.66, 2.66], "W": [2.71, 3.34, 3.34]}, "guest_Voronoi_volume_A3": 13.7, "largest_move_of_the_host_A": 0.16, "guest_Bader_charge_e": -1.43}}], "at_the_boundary": [{"form": "in place of W, 2.1 Å from the plane", "such_places_per_nm2": 10.05, "r²SCAN": {"site_without_the_guest": {"neighbours": "10 Si at a mean 2.62 Å and 4 W at a mean 3.21 Å", "Voronoi_volume_A3": 13.5}, "guest_off_that_site_A": 0.73, "guest_to_neighbours_A": {"Si": [2.26, 2.26, 2.38, 2.6, 2.6], "W": [2.62]}, "guest_Voronoi_volume_A3": 13.9, "largest_move_of_the_host_A": 0.18, "guest_Bader_charge_e": -1.39, "segregation_energy_eV": -1.5}}, {"form": "in place of W, on the plane", "such_places_per_nm2": 5.02, "r²SCAN": {"site_without_the_guest": {"neighbours": "10 Si at a mean 2.61 Å and 4 W at a mean 3.22 Å", "Voronoi_volume_A3": 13.3}, "guest_off_that_site_A": 0.71, "guest_to_neighbours_A": {"Si": [2.24, 2.24, 2.36, 2.36]}, "guest_Voronoi_volume_A3": 13.3, "largest_move_of_the_host_A": 0.36, "guest_Bader_charge_e": -1.49, "segregation_energy_eV": -0.84}}], "lowest_form": {"segregation_energy_eV": {"r²SCAN": -1.5, "PBEsol": -1.42, "RPBE": -1.4}, "agreement": "The methods agree on the sign. In r²SCAN, PBEsol and RPBE the boundary binds the guest. They span 0.10 eV, or 7% of the largest."}, "cohesion": {"method": "The cell is parted at the weakest cut that was found for the clean boundary (others may be as weak) by 13 Å of vacuum, with a dipole correction, and relaxed. The change in the work of separation is the guest's energy on the faces less that in its lowest form at the boundary (Rice and Wang's measure), so a positive one strengthens it and a negative one embrittles it. This is ideal brittle parting, with no plasticity, and it matters only as far as the guest gathers there. r²SCAN relaxed 4 of the potential's forms on the faces.", "lab_check": "Too few measurements could be compared to pass or fail our changes to cohesion in conducting compounds. r²SCAN had the right sign for 0 of 2 guests that mechanical tests find to strengthen NiAl's boundaries, or for 2 of 2 with the guest left where the cut finds it. No other compound was checked.", "with_the_guest_in_its_lowest_form_on_or_just_under_either_face": {"form": "1.4 Å beyond the outermost plane of a face that ends in Si and W, with one W site left empty 3.0 Å away", "r²SCAN": {"site_without_the_guest": {"neighbours": "7 Si at a mean 2.54 Å and 3 W at a mean 3.19 Å"}, "guest_off_that_site_A": 2.98, "guest_to_neighbours_A": {"Si": [2.27, 2.31, 2.31]}, "largest_move_of_the_host_A": 0.18, "guest_Bader_charge_e": -1.36, "change_in_work_function_eV": 0.18, "segregation_energy_eV": -6.45}, "change_in_work_of_separation_eV_per_guest": {"r²SCAN": -4.95, "PBEsol": -4.25, "RPBE": -4.39}, "at_this_coverage": {"r²SCAN": {"J_m2": -0.8, "percent_of_the_clean_work": -18.8}}, "agreement": "The methods agree on the sign. In r²SCAN, PBEsol and RPBE it lowers the work of separation of the boundary. They span 0.70 eV, or 14% of the largest."}, "with_the_guest_left_where_that_cut_finds_it": {"form": "1.7 Å beyond the outermost plane of a face that ends in Si and W, with one W site left empty on the other face", "r²SCAN": {"site_without_the_guest": {"neighbours": "7 Si at a mean 2.54 Å and 3 W at a mean 3.19 Å"}, "guest_to_neighbours_A": {"Si": [2.3, 2.31], "W": [2.51]}, "largest_move_of_the_host_A": 0.3, "guest_Bader_charge_e": -0.92, "change_in_work_function_eV": 0.19, "segregation_energy_eV": -5.45}, "change_in_work_of_separation_eV_per_guest": {"r²SCAN": -3.94, "PBEsol": -3.38, "RPBE": -3.49}, "at_this_coverage": {"r²SCAN": {"J_m2": -0.63, "percent_of_the_clean_work": -15.0}}, "agreement": "The methods agree on the sign. In r²SCAN, PBEsol and RPBE it lowers the work of this parting, which isn't the easiest. They span 0.56 eV, or 14% of the largest."}}, "structure": {"about": "The lowest form at the boundary, relaxed in r²SCAN, in Å, from the guest outwards. The boundary is normal to z.", "cell": [[8.029, -6.199, 0.0], [8.029, 6.199, 0.0], [0.0, 0.0, 28.349]], "atoms": "P 0.00 0.00 0.00; Si 1.74 1.44 0.07; Si -1.75 1.44 0.07; Si 0.00 1.08 2.12; Si 1.67 -0.31 -1.97; Si -1.67 -0.31 -1.97; W 0.00 1.75 -1.95; Si 1.68 -1.22 2.09; Si -1.68 -1.22 2.09; Si 0.00 -2.40 -1.95; Si 1.55 -2.74 0.07; Si -1.56 -2.74 0.07; W 3.23 -0.73 0.06; W -3.23 -0.73 0.06; Si 0.00 3.46 0.06; W 0.00 -3.26 2.09; Si 3.21 0.93 2.11; Si -3.22 0.93 2.11; Si 0.00 0.11 -3.99; W 1.62 3.03 2.09; W -1.62 3.03 2.09; W 0.00 -0.70 3.98; W 3.22 1.76 -1.97; W -3.22 1.76 -1.97; Si 3.21 -2.39 -1.98; Si -3.21 -2.39 -1.98; Si 1.62 3.83 -1.99; Si -1.62 3.83 -1.99; Si 1.63 1.35 4.12; Si -1.63 1.35 4.12; W 1.60 -1.94 -3.98; W -1.60 -1.94 -3.98; Si 3.24 3.45 0.06; Si -3.24 3.45 0.06; Si 1.60 2.19 -3.98; Si -1.61 2.19 -3.98; Si 0.00 -4.88 0.06; W 3.23 -3.23 2.10; W -3.23 -3.23 2.10; Si 4.85 1.36 0.06; Si -4.85 1.36 0.06; W 1.61 -4.44 -1.97; W -1.61 -4.44 -1.97; Si 3.21 0.11 -4.01; Si -3.21 0.11 -4.01; Si 1.61 -2.79 4.11; Si -1.61 -2.79 4.11; Si 4.82 -0.29 -1.99; Si -4.83 -0.29 -1.99; W 3.20 -0.72 4.16; W -3.21 -0.72 4.16; Si 0.00 3.43 4.12; Si 4.80 -1.17 2.11; Si -4.80 -1.17 2.11; Si 0.00 5.04 2.09; Si 0.00 -4.00 -3.97; W 0.00 4.24 -3.98; Si 0.00 -1.51 -6.01; Si 0.00 5.90 -1.97; W 1.61 0.55 -6.01; W -1.61 0.55 -6.01; Si 3.22 3.42 4.13; Si -3.22 3.42 4.13; Si 1.60 -0.29 6.13; Si -1.61 -0.29 6.13; Si 0.00 -4.87 4.11; W 0.00 1.75 6.13; W 6.40 -0.72 0.02; W -6.40 -0.72 0.02; Si 4.82 1.33 4.13; Si -4.82 1.33 4.13; W 4.81 -1.95 -4.00; W -4.82 -1.95 -4.00; Si 0.00 2.61 -6.03; Si 0.00 -2.37 6.14; Si 4.82 2.20 -3.99; Si -4.82 2.19 -3.99; Si 6.42 0.93 2.09; Si -6.42 0.93 2.09; Si 3.21 -1.51 -6.01; Si -3.21 -1.51 -6.01; W 3.21 1.77 6.15; W -3.21 1.77 6.14; Si 1.60 -3.59 -6.03; Si -1.61 -3.59 -6.03; Si 3.21 2.61 -6.03; Si -3.21 2.61 -6.03; Si 3.21 -2.38 6.16; Si -3.21 -2.38 6.16; Si 1.61 3.83 6.16; Si -1.61 3.83 6.16; Si 6.42 0.11 -4.00; Si -6.43 0.11 -4.00; W -6.42 -0.72 4.14; W 6.42 -0.72 4.14; W 4.82 0.55 -6.01; W -4.82 0.55 -6.01; W 1.60 -4.43 6.14; W -1.60 -4.43 6.14; Si 1.61 4.68 -6.01; Si -1.61 4.68 -6.01; Si 4.82 -0.29 6.15; Si -4.82 -0.29 6.15; Si 0.00 0.98 -8.03; Si 0.00 0.12 8.17; W 0.00 -5.65 -6.01; Si 1.60 -1.10 -8.04; Si -1.61 -1.10 -8.04; Si 0.00 5.91 6.14; W 1.60 -1.94 8.16; W -1.60 -1.94 8.16; Si 1.60 2.20 8.16; Si -1.60 2.20 8.16; W 0.00 -3.16 -8.03; Si 3.21 0.98 -8.03; Si -3.21 0.98 -8.03; W 1.60 3.04 -8.03; W -1.61 3.04 -8.04; Si 3.21 0.12 8.17; Si -3.21 0.12 8.17; Si 0.00 -4.00 8.16; W 0.00 4.26 8.16; W 3.21 -3.16 -8.04; W -3.21 -3.16 -8.04; Si 4.82 -1.10 -8.04; Si -4.82 -1.10 -8.04; Si 0.00 5.10 -8.04; W 4.82 -1.94 8.17; W -4.82 -1.94 8.17; Si 4.82 2.20 8.16; Si -4.82 2.20 8.16; W 0.00 -0.67 -10.04; Si 1.61 1.39 -10.06; Si -1.61 1.39 -10.06; Si 0.00 -1.51 10.18; W 1.60 0.55 10.18; W -1.61 0.55 10.18; Si 6.42 0.98 -8.03; Si -6.42 0.98 -8.03; Si 6.42 0.12 8.18; Si -6.42 0.12 8.18; Si 0.00 2.61 10.20; Si 1.61 -2.73 -10.06; Si -1.61 -2.73 -10.06; W 3.21 -0.67 -10.04; W -3.21 -0.67 -10.04; Si 0.00 3.47 -10.06; Si 3.21 -1.51 10.18; Si -3.21 -1.51 10.18; Si 1.60 -3.59 10.20; Si -1.61 -3.59 10.20; Si 3.21 2.61 10.20; Si -3.21 2.61 10.20; Si 3.21 3.47 -10.06; Si -3.21 3.47 -10.06; Si 0.00 -4.81 -10.06; Si 4.82 1.39 -10.06; Si -4.82 1.39 -10.06; W 4.82 0.55 10.18; W -4.82 0.55 10.18; Si 1.61 4.69 10.18; Si -1.61 4.69 10.18; W 0.00 -5.65 10.18; W 6.42 -0.67 -10.04; W -6.42 -0.67 -10.04; Si 1.61 -0.20 -12.09; Si -1.61 -0.20 -12.09; W 0.00 1.82 -12.09; Si 0.00 0.99 12.20; Si 0.00 -2.34 -12.09; Si 1.61 -1.10 12.21; Si -1.61 -1.10 12.21; W 0.00 -3.15 12.21; W 3.21 1.82 -12.09; W -3.21 1.82 -12.09; Si 3.21 0.99 12.20; Si -3.21 0.99 12.20; W 1.61 3.05 12.21; W -1.61 3.05 12.21; Si 3.21 -2.34 -12.09; Si -3.21 -2.34 -12.09; Si 1.61 3.86 -12.09; Si -1.61 3.86 -12.09; W 1.61 -4.38 -12.09; W -1.61 -4.38 -12.09; W 3.21 -3.15 12.21; W -3.21 -3.15 12.21; Si 4.82 -0.20 -12.09; Si -4.82 -0.20 -12.09; Si 4.82 -1.10 12.21; Si -4.82 -1.10 12.21; Si 0.00 5.10 12.21; Si 0.00 5.99 -12.09; Si 6.42 0.99 12.20; Si -6.42 0.99 12.20; W 0.00 -0.67 -14.13; Si 1.61 1.39 -14.12; Si -1.61 1.39 -14.12; Si -1.61 -2.72 -14.11; Si 1.61 -2.72 -14.11; W 3.21 -0.67 -14.13; W -3.21 -0.67 -14.13; Si 0.00 3.48 -14.11; Si 3.21 3.48 -14.11; Si -3.21 3.48 -14.11; Si 0.00 -4.81 -14.12; Si 4.82 1.39 -14.12; Si -4.82 1.39 -14.12; W 6.42 -0.67 -14.13; W -6.42 -0.67 -14.13"}, "run_times": ["relaxations with the learned potential PET-MAD, which propose the guest's sites, 3 runs (81 to 210 atoms): 84 to 302 s each on 16 vCPUs (AMD EPYC, Intel Xeon).", "r²SCAN relaxation, 18 runs (81 to 210 atoms): 54 to 1,404 s each on 8 vCPUs (AMD EPYC, Intel Xeon).", "r²SCAN single point, with a search for lower electronic states, in the DFT code, 4 runs (81 atoms): 194 to 610 s each on 8 vCPUs (AMD EPYC, Intel Xeon).", "PBEsol stresses of the perfect crystal, for its lattice, in the DFT code (3 atoms): 22 s on 16 vCPUs (AMD EPYC).", "PBEsol single point, with a search for lower electronic states, in the DFT code, 4 runs (81 atoms): 81 to 190 s each on 8 vCPUs (AMD EPYC, Intel Xeon).", "RPBE stresses of the perfect crystal, for its lattice, in the DFT code (3 atoms): 25 s on 16 vCPUs (AMD EPYC).", "RPBE single point, with a search for lower electronic states, in the DFT code, 4 runs (81 atoms): 119 to 165 s each on 8 vCPUs (AMD EPYC).", "r²SCAN single point, with a search for lower electronic states, in the DFT code, 4 runs (210 atoms): 635 to 1,176 s each on 16 vCPUs (AMD EPYC, Intel Xeon).", "PBEsol single point, with a search for lower electronic states, in the DFT code (210 atoms): 422 s on 16 vCPUs (Intel Xeon).", "PBEsol single point, with a search for lower electronic states, in the DFT code, 2 runs (210 atoms): 21 to 28 s each on one H200.", "RPBE single point, with a search for lower electronic states, in the DFT code (210 atoms): 324 s on 16 vCPUs (AMD EPYC).", "RPBE single point, with a search for lower electronic states, in the DFT code, 2 runs (210 atoms): 19 to 38 s each on one H200.", "r²SCAN single point, with a search for lower electronic states, in the DFT code (210 atoms): 44 s on one H200.", "r²SCAN relaxation, 4 runs (210 to 432 atoms): 13 to 18 s each on one H100.", "r²SCAN single point, with a search for lower electronic states, in the DFT code, 3 runs (210 to 432 atoms): 40 to 59 s each on one H100.", "PBEsol single point, with a search for lower electronic states, in the DFT code, 4 runs (210 to 432 atoms): 21 to 32 s each on one H100.", "RPBE single point, with a search for lower electronic states, in the DFT code, 4 runs (210 to 432 atoms): 25 to 52 s each on one H100."]}